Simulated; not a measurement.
{"formula": "KCdPO4", "space_group": "Cmcm", "property": "spin–orbit splittings at the band edges", "method": {"name": "r²SCAN with spin–orbit coupling", "program": "dft", "known_error": "In our tests on 11 semiconductors with no atom heavier than tellurium, r²SCAN's split-off energies were typically 5% under the measured ones (in Carrier and Wei, arXiv:cond-mat/0403409), while its gaps are usually too narrow, and its spin splittings have had only one test against measurement (Sakano et al., arXiv:1205.3005)."}, "notes": ["The bands, and so the gap, were made self-consistent with spin–orbit coupling, with no atom moved.", "The crystal has an inversion, which with time reversal keeps every level twofold, so no band's spins are split.", "Coordinates of k are in the reciprocal axes of the conventional cell.", "The remaining notes are on the crystal's structure and ground state.", "The gap in r²SCAN is typically 20 to 30% too narrow, by our tests."], "caution": "The crystal's structure or ground state is in some doubt; see the notes after the results.", "structure": {"cell": {"a": 5.553, "b": 9.159, "c": 7.375}, "sites": [["K", "4c", 0, 0.3219, 0.25], ["Cd", "4a", 0, 0, 0], ["P", "4c", 0, 0.6726, 0.25], ["O", "8f", 0, 0.2297, 0.5814], ["O", "8g", 0.2283, 0.5729, 0.25]], "relaxed_in": "r²SCAN", "starting_structure": "a calculated one, made by putting other elements into a structure from the Materials Project or the Crystallography Open Database and relaxing it with the learned potential PET-OMat"}, "values": {"r²SCAN_gap_without_the_coupling_eV": 3.22, "r²SCAN_gap_with_the_coupling_eV": 3.22, "valence_top_at": "zone-boundary point k = (0.5, 0.5, 0)", "conduction_bottom_at": "Γ", "valence_spin_splitting_meV": 0, "valence_spin_splitting_coefficient_α_eV_Å": 0, "conduction_spin_splitting_meV": 0, "conduction_spin_splitting_coefficient_α_eV_Å": 0}, "ground_state": {"method": "r²SCAN", "program": "dft", "energy_above_hull_meV_per_atom": 25, "magnetic_order": "none"}, "notes_on_the_results": {"notes": ["Without the coupling, neither edge is a threefold level that lies clear of the other bands, so no split-off energy is given.", "The remaining notes are on the crystal's structure and ground state.", "The crystal lies 25 meV per atom above another structure of this formula, one built by analogy with a form of KMnPO₄, in space group P-1."]}, "run_times": {"this_property": ["r²SCAN+SOC single point with band energies (14 atoms, 48 k-points, with a search for the band edges over many further k-points): 16 s on 16 vCPUs (Intel Xeon)."]}}